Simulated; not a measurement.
{"formula": "C4H12Cl4S2Zr", "space_group": "Cc", "property": "electric field gradients and quadrupole couplings", "method": {"name": "r²SCAN+rVV10", "program": "dft", "known_error": "In our tests on 74 crystals, 83 quadrupole couplings of various elements lay typically 10% from the measured ones, and within 25% four times in five, though small ones can be far off."}, "notes": ["The gradients are for atoms at rest. Vzz is the tensor's principal value of largest size. A coupling is the size of eQVzz/h, for the isotope's tabulated quadrupole moment Q (Stone, IAEA, INDC(NDS)-0833, 2021). A site's number counts its element's sites in the structure's order.", "Our tests had no ²H. Where water or a CH₃, NH₃ or NH₄ group turns, a measured coupling is an average, and can be far smaller.", "The remaining notes are on the crystal's structure and ground state.", "In a crystal of molecules, the gap in r²SCAN+rVV10 was typically 35 to 45% narrower than by G₀W₀ in our tests."], "values": {"sites": {"Zr": {"Vzz_1e21_V_per_m2": 6.13, "asymmetry": 0.43, "isotope": "91Zr", "quadrupole_coupling_size_MHz": 26.1, "highest_NQR_line_MHz": 7.56}, "C1": {"Vzz_1e21_V_per_m2": 2.98, "asymmetry": 0.04}, "C2": {"Vzz_1e21_V_per_m2": 3.22, "asymmetry": 0.05}, "C3": {"Vzz_1e21_V_per_m2": 3.05, "asymmetry": 0.14}, "C4": {"Vzz_1e21_V_per_m2": 3.18, "asymmetry": 0.07}, "H1": {"Vzz_1e21_V_per_m2": 2.79, "asymmetry": 0.04, "isotope": "2H", "quadrupole_coupling_size_MHz": 0.193, "highest_NQR_line_MHz": 0.146}, "H2": {"Vzz_1e21_V_per_m2": 2.78, "asymmetry": 0.04, "isotope": "2H", "quadrupole_coupling_size_MHz": 0.192, "highest_NQR_line_MHz": 0.146}, "H3": {"Vzz_1e21_V_per_m2": 2.76, "asymmetry": 0.05, "isotope": "2H", "quadrupole_coupling_size_MHz": 0.191, "highest_NQR_line_MHz": 0.146}, "H4": {"Vzz_1e21_V_per_m2": 2.77, "asymmetry": 0.04, "isotope": "2H", "quadrupole_coupling_size_MHz": 0.191, "highest_NQR_line_MHz": 0.145}, "H5": {"Vzz_1e21_V_per_m2": 2.86, "asymmetry": 0.05, "isotope": "2H", "quadrupole_coupling_size_MHz": 0.198, "highest_NQR_line_MHz": 0.151}, "H6": {"Vzz_1e21_V_per_m2": 2.76, "asymmetry": 0.03, "isotope": "2H", "quadrupole_coupling_size_MHz": 0.191, "highest_NQR_line_MHz": 0.145}, "H7": {"Vzz_1e21_V_per_m2": 2.78, "asymmetry": 0.04, "isotope": "2H", "quadrupole_coupling_size_MHz": 0.192, "highest_NQR_line_MHz": 0.146}, "H8": {"Vzz_1e21_V_per_m2": 2.78, "asymmetry": 0.04, "isotope": "2H", "quadrupole_coupling_size_MHz": 0.192, "highest_NQR_line_MHz": 0.146}, "H9": {"Vzz_1e21_V_per_m2": 2.81, "asymmetry": 0.04, "isotope": "2H", "quadrupole_coupling_size_MHz": 0.194, "highest_NQR_line_MHz": 0.148}, "H10": {"Vzz_1e21_V_per_m2": 2.78, "asymmetry": 0.04, "isotope": "2H", "quadrupole_coupling_size_MHz": 0.192, "highest_NQR_line_MHz": 0.146}, "H11": {"Vzz_1e21_V_per_m2": 2.76, "asymmetry": 0.04, "isotope": "2H", "quadrupole_coupling_size_MHz": 0.191, "highest_NQR_line_MHz": 0.145}, "H12": {"Vzz_1e21_V_per_m2": 2.79, "asymmetry": 0.04, "isotope": "2H", "quadrupole_coupling_size_MHz": 0.193, "highest_NQR_line_MHz": 0.147}, "S1": {"Vzz_1e21_V_per_m2": -20.7, "asymmetry": 0.65, "isotope": "33S", "quadrupole_coupling_size_MHz": 34.7, "highest_NQR_line_MHz": 18.5}, "S2": {"Vzz_1e21_V_per_m2": -21.7, "asymmetry": 0.64, "isotope": "33S", "quadrupole_coupling_size_MHz": 36.4, "highest_NQR_line_MHz": 19.4}, "Cl1": {"Vzz_1e21_V_per_m2": 4.03, "asymmetry": 0.48, "Vzz_axis": "towards a neighbouring Zr", "isotope": "35Cl", "quadrupole_coupling_size_MHz": 7.96, "highest_NQR_line_MHz": 4.13}, "Cl2": {"Vzz_1e21_V_per_m2": 5.8, "asymmetry": 0.08, "Vzz_axis": "at 12° to its shortest bond (to Zr)", "isotope": "35Cl", "quadrupole_coupling_size_MHz": 11.5, "highest_NQR_line_MHz": 5.74}, "Cl3": {"Vzz_1e21_V_per_m2": 5.72, "asymmetry": 0.06, "Vzz_axis": "at 16° to its shortest bond (to Zr)", "isotope": "35Cl", "quadrupole_coupling_size_MHz": 11.3, "highest_NQR_line_MHz": 5.66}, "Cl4": {"Vzz_1e21_V_per_m2": 4.37, "asymmetry": 0.43, "Vzz_axis": "towards a neighbouring Zr", "isotope": "35Cl", "quadrupole_coupling_size_MHz": 8.64, "highest_NQR_line_MHz": 4.45}}}, "structure": {"cell": {"a": 6.327, "b": 25.564, "c": 8.367, "beta": 107.01}, "sites": [["Zr", "4a", 0.003, 0.1075, 0.0025], ["C", "4a", 0.0061, 0.2522, 0.0778], ["C", "4a", 0.0046, 0.4405, 0.173], ["C", "4a", 0.2085, 0.2985, 0.705], ["C", "4a", 0.3411, 0.4128, 0.0447], ["H", "4a", 0.1416, 0.2388, 0.1831], ["H", "4a", 0.0901, 0.477, 0.2183], ["H", "4a", 0.1471, 0.2597, 0.7214], ["H", "4a", 0.0772, 0.3273, 0.6869], ["H", "4a", 0.0654, 0.26, -0.0294], ["H", "4a", 0.2237, 0.4128, 0.92], ["H", "4a", 0.3477, 0.3089, 0.8123], ["H", "4a", 0.4096, 0.056, 0.5421], ["H", "4a", 0.4782, 0.3867, 1.0483], ["H", "4a", 0.4328, 0.2124, 0.6112], ["H", "4a", 0.4026, 0.4521, 0.0808], ["H", "4a", 0.3968, 0.0703, 0.7477], ["S", "4a", 0.2009, 0.3883, 0.1888], ["S", "4a", 0.2942, 0.2972, 0.5179], ["Cl", "4a", 0.1191, 0.0253, 0.926], ["Cl", "4a", 0.2016, 0.1622, 0.8553], ["Cl", "4a", 0.1934, 0.425, 0.5832], ["Cl", "4a", 0.2363, 0.1264, 0.2797]], "relaxed_in": "r²SCAN+rVV10", "starting_structure": "a measured one from the Crystallography Open Database"}, "ground_state": {"method": "r²SCAN+rVV10", "program": "dft", "energy_above_hull_meV_per_atom": 10, "magnetic_order": "none"}, "notes_on_the_results": {"notes": ["By Löwdin's projections, Cl2's p orbital along the axis of Vzz holds 1.75 electrons, and the two across it 1.87 each on average; Cl3's p orbital along the axis of Vzz holds 1.73 electrons, and the two across it 1.85 each on average; Cl4's p orbital along the axis of Vzz holds 1.75 electrons, and the two across it 1.86 each on average. These counts move charge from anions to cations, so they compare only between sites with like neighbours, and to about 0.03 electron. In our tests an imbalance of under 0.2 electron followed the gradient poorly."]}, "run_times": {"this_property": ["r²SCAN+rVV10 single point with electric field gradients (46 atoms, 60 k-points): 22 s on 16 vCPUs (AMD EPYC).", "r²SCAN+rVV10 single point (46 atoms, 60 k-points): 46 s on 16 vCPUs (AMD EPYC).", "Together these used 18 vCPU-minutes."]}}